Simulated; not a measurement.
{"fragment": "SiCl4", "formula": "SiCl4", "covered_by": "PF3*, 2 in the cell, or 1.8 a nm²", "face": "CoSi₂(111)", "about": "Part of a network of reactions for the thermal atomic layer deposition of CoSi2 on itself. The slab was cut from the crystal at rev-vdW-DF2's lattice (a = 5.349 Å), and is 10.7 Å thick, with its lowest 50% of atoms held and Si outermost. In rev-vdW-DF2 it had the lowest surface energy of 18 endings of 9 low-index faces that aren't polar, each in its smallest cell, at chemical potentials midway between those of the film's equilibria with its two neighbouring solids. In rev-vdW-DF2's tests of this slab with Cl, CO and an adatom, a finer k-mesh than the energies' moved an energy of adsorption by up to 0.02 eV (1.6%), a wider cell (where the site was the same) by 0.01 eV (1.2%), and more held layers by 0.09 eV (7.5%), where the percentages are of those energies' mean size.", "method": "Plane-wave PAW DFT in our DFT code. rev-vdW-DF2 made the structures and vibrations, from starts that learned potentials proposed, and r²SCAN+rVV10, optB88-vdW and RPBE are single points on those structures. optB88-vdW is close kin to rev-vdW-DF2, so their agreement shows little. RPBE has no dispersion, so it binds large fragments too weakly, to the slab and to each other. A star marks what is adsorbed. Energies are electronic, with no zero-point energy unless they say so. PET-MAD ran with D3 dispersion. The slab is Co36Si72, with its lowest 54 atoms held, in a cell of 1.12 nm² by 30 Å, with a dipole correction. Its k-mesh is 2×2 shifted for structures and 3×3 shifted for energies, which are extrapolated from a Gaussian smearing of 0.2 eV. Each energy had a search for lower electronic states. rev-vdW-DF2's also tested for a magnet, and the other methods have spin only where it found one. In a bond or a structure the slab's atoms are marked (s) and the layer's (l), and z is from the slab's highest atom under the layer alone. Atoms count as bonded within 1.22 times the sum of their covalent radii plus 0.1 Å, and hollows of different stacking aren't told apart. Wavenumbers are with the slab held still, so by the reduced mass the stretch of a bond to one of its atoms is too low, by up to about half where that atom is much the lighter. The layer is held still too, so the stretch of a heavy atom's bond to one of its light atoms can be several times too low. The layer's copies are spectators, and whatever the equation names is added to them. Every structure has that same count, which stay whole on the slab but are arranged anew, and its energy is taken against the layer alone, as its own search arranged it, which needn't be the lowest way. What is added can squeeze the spectators into the rest of a small cell, which can cost more than on a wide face at this coverage. Only a metal atom that is added, bare or in a complex, may bond to spectators, and not if one of its ligands is their like. Any other bond to one counts as another species, and so as another step. Whether such a layer would form, or last at a process's temperature, isn't tested here.", "the_layer_alone_in_rev-vdW-DF2": {"copies_by_their_bonds": {"P to 1 Co": 2}}, "known_errors": ["Against 9 binding energies of H, O and small molecules on Ru, Rh and Ir, derived from measurements, the mean absolute error was 0.33 eV (29% of the mean size) in rev-vdW-DF2, 0.49 (43%) in r²SCAN+rVV10, 0.33 (29%) in optB88-vdW and 0.29 (25%) in RPBE. In rev-vdW-DF2, all of them were too strong. RPBE's error is mostly that of NH₃ and two alkanes, which it binds too weakly or not at all. In rev-vdW-DF2, 7 differences between them of over 0.2 eV (0.61 on average) were 25% off, and 100% had the right sign. So rev-vdW-DF2 missed our pass mark (0.2 eV and 25%, with differences under 50% off and 85% right in sign). Trends between faces are barely tested. No measured case had a halogen, a precursor or a large ligand, or was on Mo or a compound.", "That check is of clean faces. Among spectators only two values were checked, water's binding among O on Ru and CO's barrier to burning among O on Rh (with 0.44 of a layer, against the measured 0.5), and the mean absolute error was 0.18 eV (20% of the mean size) in rev-vdW-DF2, 0.33 (37%) in r²SCAN+rVV10, 0.18 (21%) in optB88-vdW and 0.27 (30%) in RPBE. These are too few for a pass.", "A lower arrangement may exist. A fragment that is no step's reactant has seldom had such a start.", "Of 161 random states and tops on covered faces, a search twice as long from another seed found one lower by over 0.1 eV for 29 (18%), by 1.12 eV at most, and only a higher one for 25. It found one for 1 of the 2 that had none.", "In 14 random cases with no spin in the narrower cells, VASP's r²SCAN+rVV10 gave the saddles' heights over their two ends within 0.008 eV of this program's on average (1.0% of their mean size), and 0.04 eV at worst."], "search": "The learned potential PET-MAD relaxed 56 starts, and then 32 changes to the lowest. The starts brought the free molecule down onto the layer or into a hole in it, or took its poses from the clean face, so a lower form may lie behind a barrier. Another learned potential relaxed the lowest again. DFT relaxed 5 of the proposed structures.", "reaction": "SiCl4(g) → SiCl4*", "its_energy_eV": {"covered": {"rev-vdW-DF2": -0.49, "r²SCAN+rVV10": -0.51, "optB88-vdW": -0.64, "RPBE": 0.24, "range": "0.88 eV, 187% of their mean size (0.15 eV without RPBE)", "signs": "differ, but only by RPBE's"}, "clean": {"rev-vdW-DF2": -0.4, "r²SCAN+rVV10": -0.42, "optB88-vdW": -0.51, "RPBE": 0.22}}, "rise_from_the_clean_face_eV": {"rev-vdW-DF2": -0.09, "r²SCAN+rVV10": -0.09, "optB88-vdW": -0.13, "RPBE": 0.01, "range": "0.14 eV, of values near zero (0.04 eV without RPBE)", "signs": "too near zero to tell"}, "in_rev-vdW-DF2": {"bonded": "it lies clear of the slab", "bonded_on_the_clean_face": "no bond to the slab", "bonds_to_the_slab_Å": "none, and the nearest contact is 3.83 Å", "own_bonds_Å": {"Cl1–Si2": 2.04, "Si2–Cl3": 2.03, "Si2–Cl4": 2.04, "Si2–Cl5": 2.04}, "bader_charge_e": -0.03, "bader_charges_e": {"Cl1": -0.73, "Si2": 2.86, "Cl3": -0.71, "Cl4": -0.73, "Cl5": -0.73}, "work_function_eV": {"the_layer_alone": 5.28, "with_it": 5.16}, "wavenumbers_cm-1": "6 10 12 36 36 37 139 140 205 206 206 393 575 576 595", "to_the_nearest_spectators_Å": ["Cl5–F(l) 4.15", "Cl5–F(l) 4.54"], "structure_Å": "Cl1 0.00 0.00 3.25; Si2 1.68 -0.95 3.92; Cl3 1.68 -0.95 5.96; Cl4 3.33 0.03 3.24; Cl5 1.70 -2.87 3.24; F(l) 2.84 -6.80 2.59; F(l) 6.14 -3.52 2.59"}, "run_times": ["a search for a fragment's layers with the learned potential PET-MAD (144 atoms): 6,274 s on 16 vCPUs (AMD EPYC).", "anneals by molecular dynamics, and relaxations with a learned potential, and not DFT (116 atoms): 152 s on one shared H100.", "relaxations with a learned potential, and not DFT, 2 runs (116 to 121 atoms): 1 to 2 s each on one shared H100.", "rev-vdW-DF2 relaxation of a slab in our DFT code, 8 runs (116 to 121 atoms): 50 to 619 s each on 16 vCPUs (AMD EPYC, Intel Xeon).", "rev-vdW-DF2 single point on a slab in our DFT code, with a search for lower electronic states, 4 runs (116 to 121 atoms): 32 to 623 s each on 16 vCPUs (AMD EPYC, Intel Xeon).", "a search for a fragment's poses with the learned potential PET-MAD (113 atoms): 626 s on 16 vCPUs (AMD EPYC).", "a search for a fragment's poses among spectators with the learned potential PET-MAD (121 atoms): 405 s on 16 vCPUs (AMD EPYC).", "r²SCAN+rVV10 single point on a slab in our DFT code, with a search for lower electronic states, 2 runs (116 to 121 atoms): 235 to 388 s each on 16 vCPUs (AMD EPYC).", "optB88-vdW single point on a slab in our DFT code, with a search for lower electronic states, 2 runs (116 to 121 atoms): 61 to 62 s each on 16 vCPUs (AMD EPYC).", "RPBE single point on a slab in our DFT code, with a search for lower electronic states, 2 runs (116 to 121 atoms): 45 to 74 s each on 16 vCPUs (AMD EPYC).", "rev-vdW-DF2 force constants of an adsorbate by finite differences in our DFT code (121 atoms): 566 s on 16 vCPUs (AMD EPYC)."]}